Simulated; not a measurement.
{"series": "Crystals of Sc with 1 ligand bound by 2 N, 2 ligands bound by 5 C", "what_changes": "the ligands, or the crystal's form", "about": "These values are gathered from the members' own records, and the series may have further members that aren't given here. A pair of members is compared in the methods that have both. The methods disagree on it if two put it in opposite orders, each by more than any stated margin, and it's otherwise too close to tell if one is within that margin. Signs are counted likewise. A percentage is null where the mean size is within the margin. Agreement between methods doesn't show that they're right.", "quantities": [{"quantity": "the static energy of sublimation, in kJ/mol", "methods_and_checks": ["Plane-wave PAW DFT in VASP 6.6.1, at 520 eV, without spin–orbit coupling. rev-vdW-DF2 relaxed the crystal, with its cell and in its starting symmetry unless a mode at Γ proved clearly unstable, and the free molecule. r²SCAN-D4, r²SCAN+rVV10 and, in all but the dearest crystals, PBE0-D4 are single points on those structures. The compound is taken to stay this crystal and to evaporate whole: melting, other crystal forms, the loss of a ligand and decomposition weren't calculated, so a value doesn't show that it can be sublimed. In a check against measurements, rev-vdW-DF2 met our marks for enthalpies and temperatures, but missed our mark for changes between like compounds. They're mostly halides, carbonyls, cyclopentadienyls and β-diketonates, with no amide or alkoxide. Some vibrations, single points and gases' shapes were redone after its first scores. On 69 measured crystals the enthalpy's mean error was 13% in rev-vdW-DF2, 13% in r²SCAN-D4, 19% in r²SCAN+rVV10 and 11% in PBE0-D4, with biases of +8%, +3%, +17% and +3%. Part of that is the measurements', as two of one compound differ by 13% on average, in the 39 that have several. In rev-vdW-DF2 the change between 92 like pairs was off by 14 kJ/mol (81% of its mean size), with the right sign in 40 of the 53 changes of 10 kJ/mol or more. On 29, the kelvins at which a measured pressure is reached were off by 8%, 12%, 8% and 12%, in that order of methods, and the pressures by a mean 1.0, 1.6, 1.0 and 1.7 powers of ten. For the 16 metal-organics, hypothetical packings included, log10 of the calculated pressure over the measured one averaged +1.2, +1.9, +0.1 and +2.4, and 9 M(acac)3's entropies of sublimation were 12 to 20% too high, which r²SCAN+rVV10's high enthalpies offset. Hypothetical packings were off by 24% in 25 enthalpies and 15% in 6 temperatures, in rev-vdW-DF2. The worst temperature, ZrBr4's, was off by -44%."], "members": [{"member": "Sc(C12H19N2)(C5H5)2 (C12H19N2 is CC(C)N=C([N-]C(C)C)C1=CC=CC1; C5H5 is c1cc[cH-]c1) in P2_1/c, hypothetical, packed as its analogue in COD 4316472", "rev-vdW-DF2": 132.8, "r²SCAN-D4": 120.3, "r²SCAN+rVV10": 139.9, "PBE0-D4": 115.5}, {"member": "Sc(C13H28N3)(C5H5)2 (C13H28N3 is CC(C)N=C([N-]C(C)C)N(C(C)C)C(C)C; C5H5 is c1cc[cH-]c1) in P2_1/c, hypothetical, packed as its analogue in COD 4063067", "rev-vdW-DF2": 143.1, "r²SCAN-D4": 123.7, "r²SCAN+rVV10": 147.1, "PBE0-D4": 117.4}], "agreement": {"margin": 2.0, "all methods": {"on_each_member's_sign": {"agree": 2, "disagree": 0}, "on_each_pair's_order": {"agree": 0, "disagree": 0, "too_close_to_tell": 1}}, "r²SCAN-D4 against rev-vdW-DF2": {"on_each_member's_sign": {"agree": 2, "disagree": 0}, "on_each_pair's_order": {"agree": 1, "disagree": 0}, "mean_difference": -16.0, "mean_absolute_difference_as_percent_of_the_mean_size": 11.6, "mean_absolute_difference_in_changes_between_members_as_percent_of_their_mean_size": 67.0}, "r²SCAN+rVV10 against rev-vdW-DF2": {"on_each_member's_sign": {"agree": 2, "disagree": 0}, "on_each_pair's_order": {"agree": 1, "disagree": 0}, "mean_difference": 5.55, "mean_absolute_difference_as_percent_of_the_mean_size": 4.0, "mean_absolute_difference_in_changes_between_members_as_percent_of_their_mean_size": 30.1}, "PBE0-D4 against rev-vdW-DF2": {"on_each_member's_sign": {"agree": 2, "disagree": 0}, "on_each_pair's_order": {"agree": 0, "disagree": 0, "too_close_to_tell": 1}, "mean_difference": -21.5, "mean_absolute_difference_as_percent_of_the_mean_size": 15.6, "mean_absolute_difference_in_changes_between_members_as_percent_of_their_mean_size": 81.6}}}]}